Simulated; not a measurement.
{"formula": "Fr2CrS2", "space_group": "Ibam", "property": "magnetic ordering temperature, exchange couplings and magnons", "method": {"name": "r²SCAN linear response, with a classical Monte Carlo", "program": "The DFT code and UppASD 6.0.2"}, "notes": ["The spins are turned slightly, with all the electrons free to relax, and the energy is mapped on E = −Σ J e·e over pairs of unit vectors, so a positive J favours parallel spins.", "The magnons are from linear spin-wave theory without anisotropy.", "The Curie–Weiss temperature is much rougher than an ordering temperature, and can have the wrong sign where couplings compete.", "A coupling's neighbours are the number of such pairs that an atom of its first site has, on average.", "With the same couplings, quantum spins S would have mean-field and Curie–Weiss temperatures (S + 1)/S times as large as these classical ones.", "The values leave out spin–orbit coupling.", "The remaining notes are on the crystal's structure and ground state.", "Nearly all the compounds of Fr from which the hull is built are copies of like elements' compounds, so a missing competing phase is likelier than usual.", "Without a U, the gap in r²SCAN+rVV10 of a compound with moments on an open d shell can be several times too narrow.", "r²SCAN+rVV10 can choose the wrong magnetic order, or give one to a crystal that really has none."], "caution": "Some of these results are doubtful; see the notes after them.", "values": {"neel_temperature_K": null, "mean_field_temperature_K": 631, "curie_weiss_temperature_K": -692, "model_keeps_the_order": true, "magnon_bandwidth_meV": 81, "fastest_magnon_speed_km_per_s": 40, "slowest_magnon_speed_km_per_s": 4.1, "mean_spins_with_what_they_induce_μB": {"Cr": 3.84}, "chief_couplings": [{"pair": "Cr–Cr", "distance_Å": 3.23, "neighbours": 2, "spins": "opposed", "J_meV": -84.8}, {"pair": "Cr–Cr", "distance_Å": 6.46, "neighbours": 2, "spins": "parallel", "J_meV": -3.8}, {"pair": "Cr–Cr", "distance_Å": 8.02, "neighbours": 4, "spins": "opposed", "J_meV": -0.3}]}, "structure": {"cell": {"a": 7.196, "b": 14.343, "c": 6.464}, "sites": [["Fr", "8j", 0.1586, 0.3505, 0], ["Cr", "4a", 0, 0, 0.25], ["S", "8j", 0.144, 0.1009, 0]], "relaxed_in": "r²SCAN+rVV10", "starting_structure": "a guess, made by putting other elements into another crystal's structure, with its cell estimated from like compounds, by learned potentials and a fit to DFT's volumes"}, "ground_state": {"method": "r²SCAN+rVV10", "program": "dft", "energy_above_hull_meV_per_atom": 6, "magnetic_order": "antiferromagnetic"}, "notes_on_the_results": {"notes": ["In this calculation it is an insulator.", "All of one atom's couplings add up to: Cr +163 meV. In such a sum each counts as positive where it favours this order. The model fades them out between 7 and 14 Å, and each sum is of the faded ones, though the chief couplings are given whole. In the model, parallel spins lie 171 meV per spin above this order, with the structure held.", "In the model this order is stable against every small turn, so no spiral, canting or other order lies lower.", "In a classical Monte Carlo (UppASD) it orders at 72 K, against 631 K in mean field. Its couplings of over a twentieth of the strongest join the spins only into chains. The Monte Carlo's figure then rests on what little holds the order together, and on the shape of the sample that was simulated, so it isn't given as a value. Whether and where the real crystal orders would also depend on quantum fluctuations and on the anisotropy, which is left out.", "The response is on a k-mesh of 75 points, with a smearing of 0.05 eV.", "For Cr, Mn, Fe and Ni, r²SCAN's couplings are usually too strong (judging by Alaei et al., arXiv:2504.15764). Classical spins order too low, which partly hides that in the temperature."]}, "run_times": {"this_property": ["r²SCAN single point (10 atoms, 48 k-points, spin-polarised, light settings): 41 s on 4 vCPUs (Intel Xeon).", "r²SCAN single point with exchange couplings (10 atoms, 75 k-points, spin-polarised): 3.6 min on 16 vCPUs (Intel Xeon).", "UppASD, classical Heisenberg Monte Carlo temperature scan with the model's ground state and spin waves (2 spins and 62 couplings per cell, supercells of some thousands of spins): 3.2 min on 2 vCPUs (AMD EPYC).", "Together these used 67 vCPU-minutes."]}}